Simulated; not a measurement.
{"formula": "SrCaF4", "space_group": "I4_1/amd", "property": "lattice thermal conductivity", "of": {"temperature_K": 600}, "method": {"name": "the phonons' Boltzmann equation with three-phonon, four-phonon and isotope scattering, and wave-like tunnelling between branches, on forces from r²SCAN", "program": "The DFT code, phono3py 4.13 and FourPhonon 1.3, with our own scripts for the force constants", "known_error": "In our test of r²SCAN near 300 K on 7 crystals with such strongly damped phonons, it was typically a factor of 1.4 from the measured value, and mostly too low."}, "notes": ["Sr and Ca are ordered here on sites with like surroundings, over which a real sample may mix them at random. The conductivity is the ordered model's. Scattering by disorder is left out, so the disordered alloy's may be several times lower, above all where it mixes unlike masses.", "The conductivity is a mean over directions, for the perfect lattice as it is at 0 K, whether or not that survives to this temperature.", "The force constants were fitted to the forces in 76 randomly displaced supercells, with Born charges found by perturbation theory with r²SCAN.", "The strongest bonds set the cubic forces' share, which says little of a loosely held atom.", "The carriers' medians are weighted by the heat that each mode carries, and that of the free path needn't be the product of the other two. These medians follow whichever modes still carry the heat, so more scattering can raise them.", "Branches are counted from the lowest at each wavevector.", "The phonons' mesh has 810 wavevectors, and a listed mode's share of the heat is that of all its equivalent wavevectors together. The modes nearest Γ also stand for the longer waves that the mesh misses, so their shares, and those of the lowest frequencies, depend on the mesh. The four-phonon rates are sampled at random, so the lifetime and share of a mode that is scattered mostly that way can be far off.", "Tunnelling between branches is in the conductivity, and is left out of the shares of the heat and of the medians.", "Wavevectors q are in the reciprocal axes of the conventional cell.", "The remaining notes are on the crystal's structure and ground state.", "The gap of a halide in r²SCAN is typically 25 to 35% too narrow, by our tests."], "caution": "Some of these results are doubtful; see the notes after them.", "values": {"conductivity_W_per_m_K": 2.5, "conductivity_by_axis_W_per_m_K": {"a": 2.4, "b": 2.4, "c": 2.6}, "isotopically_pure_conductivity_W_per_m_K": 2.5, "conductivity_in_100_nm_grains_W_per_m_K": 2.2, "conductivity_by_axis_within_one_100_nm_grain_W_per_m_K": {"a": 2.1, "b": 2.1, "c": 2.3}, "frequency_below_which_heat_is_carried_in_100_nm_grains_cm-1": {"50%": 81, "90%": 245}, "percent_of_heat_by_the_lowest_three_branches_in_100_nm_grains": 67, "lattice_thermal_diffusivity_mm2_per_s": 0.92, "isochoric_heat_capacity_MJ_per_m3_K": 2.72, "heat_carriers": {"median_free_path_nm": 8.4, "median_speed_km_per_s": 2.9, "median_lifetime_ps": 2.5, "percent_of_heat_capacity_that_carries_half_the_heat": 1.0}, "frequency_below_which_heat_is_carried_cm-1": {"50%": 71, "90%": 230}, "percent_of_heat_by_frequency_cm-1": {"0 to 50": 33, "50 to 100": 35, "100 to 150": 10, "150 to 200": 7, "200 to 250": 7, "250 to 300": 5, "over 300": 3}, "percent_of_heat_by_branch": {"1": 16, "2": 30, "3": 26, "4": 2, "5": 2, "6": 2, "7 to 36": 22}, "modes_that_carry_the_most_heat": [{"branch": 3, "at": "q = (1/9, 0, 0)", "equivalent_wavevectors": 4, "frequency_cm-1": 40, "speed_km_per_s": 6.1, "lifetime_ps": 14, "percent_of_heat": 6.2}, {"branch": 2, "at": "q = (1/9, 0, 1/5)", "equivalent_wavevectors": 8, "frequency_cm-1": 31, "speed_km_per_s": 3.4, "lifetime_ps": 22, "percent_of_heat": 5.2}, {"branch": 3, "at": "q = (1/9, 0, 1/5)", "equivalent_wavevectors": 8, "frequency_cm-1": 51, "speed_km_per_s": 5.6, "lifetime_ps": 5.2, "percent_of_heat": 3.2}, {"branch": 3, "at": "q = (0, 0, 1/5)", "equivalent_wavevectors": 2, "frequency_cm-1": 36, "speed_km_per_s": 6.0, "lifetime_ps": 15, "percent_of_heat": 2.8}, {"branch": 2, "at": "q = (1/9, 1/9, 0)", "equivalent_wavevectors": 4, "frequency_cm-1": 32, "speed_km_per_s": 3.4, "lifetime_ps": 20, "percent_of_heat": 2.4}, {"branch": 2, "at": "q = (1/9, 1/9, 1/5)", "equivalent_wavevectors": 8, "frequency_cm-1": 37, "speed_km_per_s": 3.2, "lifetime_ps": 11, "percent_of_heat": 2.1}, {"branch": 1, "at": "q = (1/9, 1/9, 1/5)", "equivalent_wavevectors": 8, "frequency_cm-1": 36, "speed_km_per_s": 3.2, "lifetime_ps": 8.7, "percent_of_heat": 1.6}, {"branch": 3, "at": "q = (1/9, 1/9, 1/5)", "equivalent_wavevectors": 8, "frequency_cm-1": 62, "speed_km_per_s": 5.5, "lifetime_ps": 2.8, "percent_of_heat": 1.5}], "heat_capacity_weighted_anharmonic_linewidth_percent_of_frequency": 7.2, "cubic_forces_at_classical_thermal_displacements_percent_of_harmonic": 28, "four_phonon_percent_of_heat_carrying_phonons_scattering": 15, "tunnelling_percent_of_conductivity": 26}, "structure": {"origin_choice": 2, "cell": {"a": 5.629, "c": 11.193}, "sites": [["Sr", "4a", 0, 0.75, 0.125], ["Ca", "4b", 0, 0.25, 0.375], ["F", "16f", 0.2638, 0, 0]], "relaxed_in": "r²SCAN", "starting_structure": "a calculated one from the Alexandria database"}, "ground_state": {"method": "r²SCAN", "program": "dft", "energy_above_hull_meV_per_atom": 14, "magnetic_order": "none"}, "notes_on_the_results": {"notes": ["The conductivity would be 16% higher without four-phonon scattering, and unchanged in the relaxation-time approximation.", "Our own correction for the longest sound waves, which phono3py's mesh samples poorly, gives 9% of the conductivity.", "The grains' walls are taken to scatter every phonon. The conductivity in grains includes 0.65 W/(m K) of tunnelling, which was calculated again with the walls' scattering added to the modes' widths. The values by axis within one grain include tunnelling.", "Tunnelling isn't calculated again for the mean values without four-phonon scattering and with one isotope of each element, but is held at 0.65 W/(m K).", "By the fitted force constants, the lowest optical mode at Γ is 120 cm⁻¹, with 100% of its kinetic energy on F; and the lowest mode of the waves that double the cell, at the zone-boundary point q = (0, 0, 1), is 83 cm⁻¹, moving the atoms mostly perpendicular to c, with 52% of its kinetic energy on Sr, 37% on F and 12% on Ca. A mode can be low because its atoms are heavy, so these shares needn't show which atom is held most loosely.", "At 600 K its phonons are strongly damped. Heat then also shifts their frequencies, which is left out, and can change the value by a third or more.", "A separate calculation of its harmonic spectrum, by frozen waves, found no imaginary mode at its own wavevectors."]}, "run_times": {"this_property": ["Drawing of randomly displaced supercells: 1 s on 4 vCPUs (Intel Xeon).", "r²SCAN single point, 36 runs: from 6 s (60 atoms, 6 k-points) to 11 s (60 atoms, 9 k-points) on 16 vCPUs, summing to 5.0 min.", "r²SCAN single point, 44 runs: from 9 s (36 atoms, 4 k-points) to 23 s (48 atoms, 6 k-points) on 4 vCPUs (Intel Xeon), summing to 13 min.", "r²SCAN DFPT permittivity and Born charges with their ground state (12 atoms, 75 k-points, further k-points of its own for the field's response): 8 s on 16 vCPUs (Intel Xeon).", "phono3py and FourPhonon, phonon Boltzmann transport with three-phonon scattering and randomly sampled four-phonon processes, after a fit of force constants to given forces (12 atoms, 810 three-phonon q-points): 3.5 min on 16 vCPUs (AMD EPYC).", "Together these used 3.1 vCPU-hours."]}}